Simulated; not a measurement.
{"formula": "Cs2PdBi2", "space_group": "Cmcm", "property": "spin–orbit splittings at the band edges", "method": {"name": "r²SCAN with spin–orbit coupling", "program": "dft", "known_error": "In our tests on 11 semiconductors with no atom heavier than tellurium, r²SCAN's split-off energies were typically 5% under the measured ones (in Carrier and Wei, arXiv:cond-mat/0403409), while its gaps are usually too narrow, and its spin splittings have had only one test against measurement (Sakano et al., arXiv:1205.3005)."}, "notes": ["The bands, and so the gap, were made self-consistent with spin–orbit coupling, with no atom moved.", "The crystal has an inversion, which with time reversal keeps every level twofold, so no band's spins are split.", "Coordinates of k are in the reciprocal axes of the conventional cell."], "caution": "The crystal's structure or ground state is in some doubt; see the notes after the results.", "values": {"r²SCAN_gap_without_the_coupling_eV": 0.83, "r²SCAN_gap_with_the_coupling_eV": 0.74, "valence_top_at": "Γ", "conduction_bottom_at": "near k = (0.46, 0.04, 0)", "valence_spin_splitting_meV": 0, "valence_spin_splitting_coefficient_α_eV_Å": 0, "conduction_spin_splitting_meV": 0, "conduction_spin_splitting_coefficient_α_eV_Å": 0}, "structure": {"cell": {"a": 7.584, "b": 15.172, "c": 6.929}, "sites": [["Cs", "4c", 0, 0.1933, 0.25], ["Cs", "4c", 0, 0.6081, 0.25], ["Pd", "4a", 0, 0, 0], ["Bi", "8g", 0.195, 0.8986, 0.25]], "relaxed_in": "r²SCAN+rVV10", "starting_structure": "a calculated one from the Materials Project"}, "ground_state": {"method": "r²SCAN+rVV10", "program": "dft", "energy_above_hull_meV_per_atom": 0, "magnetic_order": "none"}, "notes_on_the_results": {"notes": ["Without the coupling, neither edge is a threefold level that lies clear of the other bands, so no split-off energy is given.", "The remaining notes are on the crystal's structure and ground state.", "Spin–orbit coupling narrows the gap in r²SCAN+rVV10 little, if at all. In our tests on such compounds of Pb, Bi or Po, that gap was typically 20 to 30% narrower than HSE06's, which may itself be too wide."]}, "run_times": {"this_property": ["r²SCAN single point, 2 runs (10 atoms): 11 s (36 k-points) and 20 s (90 k-points) on 4 vCPUs (AMD EPYC).", "r²SCAN single point with band energies (10 atoms, 72 k-points, bands at 76 k-points): 12 s on 16 vCPUs (AMD EPYC).", "r²SCAN single point with band energies, 2 runs (10 atoms, 72 k-points): 18 s (bands at 30 k-points) and 19 s (bands at 17 k-points) on 4 vCPUs (AMD EPYC).", "r²SCAN+SOC single point with band energies (10 atoms, 48 k-points, with a search for the band edges over many further k-points): 20 s on 16 vCPUs (AMD EPYC).", "Together these used 13 vCPU-minutes."]}}